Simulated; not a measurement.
{"formula": "Rb2NaRhF6", "space_group": "Fm-3m", "property": "large polarons", "method": {"name": "r²SCAN, by Fröhlich's model and Feynman's solution of it, from the band masses, the Born charges and the vibrations at Γ", "program": "dft", "known_error": "In our tests on six simple semiconductors and halides, the electrons' coupling lay within 20% of the value that follows from measurements in five (listed by Devreese, arXiv:cond-mat/0004497) and was half of it in CuCl (whose measured phonon we took from memory), and holes, edges of d or f bands and compounds of Pb, Bi or Po weren't tested."}, "notes": ["Masses are in electron masses, at the polar phonons' energy from each band edge, and α is the Fröhlich coupling. The model leaves out short-range forces, which can trap a carrier whatever its α.", "The remaining notes are on the crystal's structure and ground state.", "In our tests on compounds of Rh, Ir, Pd, Pt or Au with oxygen or a halogen, the gap in r²SCAN was typically 30 to 50% narrower than HSE06's, which may itself be too wide."], "caution": "Some of these results are doubtful; see the notes after them.", "structure": {"cell": {"a": 8.467}, "sites": [["Rb", "8c", 0.25, 0.25, 0.25], ["Na", "4a", 0, 0, 0], ["Rh", "4b", 0.5, 0.5, 0.5], ["F", "24e", 0.2653, 0, 0]], "relaxed_in": "r²SCAN", "starting_structure": "a measured one from the Crystallography Open Database"}, "values": {"electron_frohlich_coupling": 7.89, "electron_polaron_binding_meV": null, "electron_polaron_mass_m_e": null, "hole_frohlich_coupling": 18.4, "hole_polaron_binding_meV": null, "hole_polaron_mass_m_e": null, "mean_longitudinal_polar_phonon_meV": 32}, "ground_state": {"method": "r²SCAN", "program": "dft", "energy_above_hull_meV_per_atom": 0, "magnetic_order": "none"}, "notes_on_the_results": {"notes": ["ε∞ is 2.32 and ε₀ is 5.56, and 1/ε∞ − 1/ε₀, as a mean over directions, is 0.250. The longitudinal polar modes that screen most lie between 15 and 70 meV. One mean stands for them only roughly.", "Electrons, at X: the conductivity mass is 2.1, and α uses ⟨√m⟩² = 2.1. Summed over the polar modes, α is 7.89, and with a mean phonon of 32 meV the length √(ħ/2mω) is 7.4 Å. The polaron is bound by 307 meV, and its mass is 68. The polaron's binding and mass count as no value, since so strongly coupled a carrier may well trap itself and hop, which a large polaron's model doesn't describe.", "Holes, at X: the conductivity mass is 8.3, and α uses ⟨√m⟩² = 12, over 2 bands. Summed over the polar modes, α is 18.44, and with a mean phonon of 32 meV the length √(ħ/2mω) is 3.2 Å. The polaron is bound by 1260 meV, and its mass is 30000. With the band's anisotropy, the coupling is taken to add to the polaron's mass as α = 21.31 would in a round band. The bands' mixing, which is left out, would make the polaron heavier. By direction and band, the masses run from about 4.4 to 510 or more, so one mass stands for them only roughly. The polaron's binding and mass count as no value, since so strongly coupled a carrier may well trap itself and hop, which a large polaron's model doesn't describe."]}, "run_times": {"this_property": ["r²SCAN DFPT Γ-point phonons, permittivity and Born charges with their ground state (10 atoms, 5×5×5 k-mesh, further k-points of its own for the field's response): 17 s on 16 vCPUs (AMD EPYC).", "r²SCAN single point with band energies (10 atoms, 4×4×4 k-mesh, bands at 56 k-points): 14 s on 4 vCPUs (Intel Xeon).", "Together these used 5.5 vCPU-minutes."]}}